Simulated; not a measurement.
{"formula": "Pd3AuO6", "space_group": "Cmmm", "property": "Mössbauer parameters", "of": {"nucleus": "197Au"}, "method": {"name": "r²SCAN", "program": "dft", "known_error": "Those of linear gold(I) were 11 to 38% too small, and those of square-planar gold(III) up to 1.9 mm/s off, most of all where the measured one is near zero."}, "notes": ["Spin–orbit coupling is left out, which can move the gradients at and beside Au. In our tests it moved some heavy elements' by next to nothing, and Bi's in Bi₂Se₃ by over half.", "The line was fitted to shifts from −1.47 to +2.45 mm/s, so one outside that range may be further off."], "values": {"sites": {"Au": {"isomer_shift_mm_per_s": null, "quadrupole_splitting_mm_per_s": -2.19, "Vzz_1e21_V_per_m2": -19.9, "asymmetry": 0.48, "Vzz_axis": "along a"}}}, "structure": {"cell": {"a": 7.428, "b": 10.125, "c": 3.101}, "sites": [["Pd", "2a", 0, 0, 0], ["Pd", "4f", 0.25, 0.25, 0.5], ["Au", "2b", 0.5, 0, 0], ["O", "4j", 0, 0.3524, 0.5], ["O", "8p", 0.1956, 0.1306, 0]], "relaxed_in": "r²SCAN", "starting_structure": "a calculated one from the Open Quantum Materials Database"}, "ground_state": {"method": "r²SCAN", "program": "dft", "energy_above_hull_meV_per_atom": 38, "magnetic_order": "none"}, "notes_on_the_results": {"notes": ["The parameters are for atoms at rest. Velocities are for the γ ray of 77.3 keV. The splitting has the sign of eQVzz, for the ground level's tabulated quadrupole moment Q of +547 mb (Stone, IAEA, INDC(NDS)-0833, 2021).", "At Au the isomer shift comes out as −2.99 mm/s.", "By Löwdin's projections in the DFT code, Au's d orbitals hold 9.20 electrons, and dxy + dx²−y² − (dxz + dyz)/2 − dz² is −0.54, with z along the axis of Vzz. These counts move charge from anions to cations, so they compare only between sites with like neighbours, and to about 0.03 electron. A positive imbalance makes Vzz more positive, but uneven p orbitals, which aren't counted, often outweigh it.", "The isomer shift is against a source in Pt, from the density at the nucleus by a straight line that is fitted to the measured shifts of 12 sites. It misses those by nearly a fifth of their range, so the shift isn't given as a value."]}, "run_times": {"this_property": ["r²SCAN single point with electric field gradients (10 atoms, 3,388 k-points): 70 s on 4 vCPUs (Intel Xeon).", "r²SCAN single point with electric field gradients on a coarser k-mesh as a check (10 atoms, 1,620 k-points): 31 s on 4 vCPUs (Intel Xeon).", "r²SCAN single point (10 atoms, 784 k-points): 31 s on 4 vCPUs (AMD EPYC).", "Together these used 8.8 vCPU-minutes."]}}